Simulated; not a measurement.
{"formula": "Sr2BiTaO6", "space_group": "C2/m", "property": "dielectric response", "method": {"name": "r²SCAN perturbation theory, at 0 K", "program": "dft", "known_error": "In our tests of r²SCAN on salts of Pb or Bi, without spin–orbit coupling, no electronic permittivity under 10 was compared with a measurement."}, "notes": ["The indices and the reflectance, at normal incidence, hold well below the gap and above the vibrations, and the polarisability is by Clausius and Mossotti's relation. A single permittivity is a mean over directions, and the single index and the reflectance follow from the mean electronic permittivity. The principal indices are listed lowest first, and the birefringence is their spread.", "Tensors have x along a and y in the plane of a and b, and a Born tensor is that of the atom at its site's listed position, with a row for each direction of the field. An element's sites are numbered in the structure's order.", "The listed frequencies are harmonic, at Γ and transverse, with each degenerate set given once. Stability away from Γ wasn't calculated.", "The remaining notes are on the crystal's structure and ground state.", "With spin–orbit coupling a gap in r²SCAN is usually too narrow, so it needn't be nearer the real one than the gap without."], "caution": "Some of these results are doubtful; see the notes after them.", "structure": {"cell": {"a": 10.141, "b": 5.917, "c": 5.974, "beta": 124.45}, "sites": [["Sr", "4i", 0.2465, 0, 0.7284], ["Bi", "2a", 0, 0, 0], ["Ta", "2d", 0, 0.5, 0.5], ["O", "4i", 0.2747, 0, 0.1713], ["O", "8j", 0.0597, 0.2647, 0.3338]], "relaxed_in": "r²SCAN", "starting_structure": "a calculated one, made by putting other elements into a structure from the Materials Project or the Crystallography Open Database and relaxing it with the learned potential PET-OMat"}, "values": {"static_permittivity": null, "electronic_permittivity": 4.99, "ionic_permittivity": null, "refractive_index": 2.23, "principal_refractive_indices": [2.223, 2.225, 2.257], "birefringence": 0.034, "reflectance_below_the_gap": 0.146, "electronic_polarisability_Å3_per_formula_unit": 20.2, "static_permittivity_tensor": null, "electronic_permittivity_tensor": [[4.98, 0, 0.06], [0, 4.94, 0], [0.06, 0, 5.06]], "born_charges_e": [{"site": "Sr", "mean": 2.51, "tensor": [[2.46, 0, -0.1], [0, 2.51, 0], [-0.09, 0, 2.57]]}, {"site": "Bi", "mean": 5.21, "tensor": [[4.98, 0, -0.56], [0, 4.82, 0], [0.72, 0, 5.81]]}, {"site": "Ta", "mean": 7.84, "tensor": [[8.01, 0, 1.04], [0, 7.82, 0], [-0.79, 0, 7.69]]}, {"site": "O1", "mean": -3.04, "tensor": [[-4.07, 0, -1.81], [0, -1.56, 0], [-1.67, 0, -3.5]]}, {"site": "O2", "mean": -3.0, "tensor": [[-2.44, 1.19, 0.84], [1.2, -3.64, -1.63], [0.9, -1.42, -2.91]]}], "infrared_active_frequencies_cm-1": [23, 60, 110, 125, 136, 165, 178, 194, 223, 249, 259, 279, 400, 408, 443], "permittivity_that_each_adds": null, "other_optical_frequencies_cm-1": [79, 118, 134, 154, 173, 283, 380, 385, 419, 542, 560, 768], "highest_polar_longitudinal_frequency_cm-1": 666}, "ground_state": {"method": "r²SCAN", "program": "dft", "energy_above_hull_meV_per_atom": 46, "magnetic_order": "none"}, "notes_on_the_results": {"notes": ["The static permittivity is too unsure to count as a result. A polar vibration, at 23 cm⁻¹, is too near zero to tell whether the crystal would distort, since for such a vibration a real frequency under 34 cm⁻¹ can't be told from an imaginary one. As calculated, the static permittivity would be 790 along b, and from 52.7 to 225 in the plane of a and c, with a mean of 356. The polar vibrations' mean frequency, weighted by what each adds and taken over inverse squares, is only roughly 26 cm⁻¹.", "The lowest optical vibration's kinetic energy is 66% O and 30% Sr, and the highest one's 100% O.", "The structure's symmetry forbids piezoelectricity.", "The remaining notes are on the crystal's structure and ground state.", "Without spin–orbit coupling, a wide gap in r²SCAN of an oxide of Bi is typically within about 10% of the measured edge of absorption."]}, "run_times": {"this_property": ["r²SCAN DFPT Γ-point phonons, permittivity and Born charges with their ground state (10 atoms, 5×5×5 k-mesh, further k-points of its own for the field's response): 47 s on 16 vCPUs (Intel Xeon)."]}}